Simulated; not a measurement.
{"formula": "Y6GeC2S3", "space_group": "C2/m", "property": "orbital make-up of the electronic states", "method": {"name": "r²SCAN, with Löwdin's projections of the states", "program": "our DFT code", "known_error": "In our tests on 61 crystals, our DFT code and VASP agreed within 0.05 eV on a centre and 1 point on a share nine times in ten, but another choice of orbitals often changes a share by 10 to 60% of itself, and typically moves a centre by 0.1 eV, or by 0.3 for an early metal's d and 0.7 for a metal's p."}, "notes": ["Our DFT code projects the states on free atoms' orbitals, made orthogonal by Löwdin's method, and our own script averages over energy, so counts and shares are approximate.", "A shell's centre is the mean energy of the middle 80% of its filled states, over all its element's atoms, and its marks are the means around their 10% and 90% points. Its count includes its share of the bonds, so a formally empty shell has one too.", "Energies are from the Fermi level, and states are counted down to −17 eV. A shell may have gaps between its marks, so its centre is a mean and needn't be a level. Weight in a distant band can pull a mark far out, and the centre too.", "Densities of states are of both spins, and are converged to about 5%, except beside narrow peaks and in dips. Those at the Fermi level are averaged over about 0.1 eV, so beside a steep edge they take in its tail.", "The rest of the states lies in shells that aren't named, such as most elements' outer s, or in no orbital, as between the atoms. Most metals' empty p shells aren't projected on, so their neighbours' counts and shares take in part of that weight.", "The d shell of Y is wide enough to take in part of the neighbours' states, so its weight in the filled states and at the Fermi level can be too high."], "structure": {"cell": {"a": 17.002, "b": 3.801, "c": 7.888, "beta": 104.15}, "sites": [["Y", "4i", 0.1699, 0, 0.1178], ["Y", "4i", 0.1772, 0, 0.5629], ["Y", "4i", 0.4859, 0, 0.7388], ["Ge", "2a", 0, 0, 0], ["C", "4i", 0.3291, 0, 0.6585], ["S", "2c", 0, 0, 0.5], ["S", "4i", 0.3351, 0, 0.1691]], "relaxed_in": "r²SCAN", "starting_structure": "a calculated one from the Alexandria database"}, "values": {"filled_shells": {"Y 4d": {"electrons_per_atom": 1.9, "centre_eV": null, "lower_mark_eV": null, "upper_mark_eV": -0.8}, "Ge 4s": {"electrons_per_atom": 1.3, "centre_eV": -7.96, "lower_mark_eV": -8.3, "upper_mark_eV": -6.6}, "Ge 4p": {"electrons_per_atom": 3.2, "centre_eV": -1.35, "lower_mark_eV": -2.9, "upper_mark_eV": -0.6}, "C 2p": {"electrons_per_atom": 3.4, "centre_eV": -1.46, "lower_mark_eV": -2.2, "upper_mark_eV": -0.9}, "S 3p": {"electrons_per_atom": 4.7, "centre_eV": -4.13, "lower_mark_eV": -5.1, "upper_mark_eV": -2.7}}, "states_at_the_fermi_level_per_eV_per_atom": 0.1, "mean_states_per_eV_per_atom_in_ranges_from_the_fermi_level": {"−1.5 to 0 eV": 0.62, "−0.3 to 0 eV": 0.1, "0 to 0.3 eV": 0.086, "0 to 1.5 eV": 0.21}, "shares_at_the_fermi_level_percent": {"Y 4d": 67, "Ge 4p": 24, "S 3p": 3, "C 2p": 3, "the rest": 3}, "states_at_the_fermi_level_per_eV_per_atom_of_its_element": {"Y 4d": 0.14, "Ge 4s": 0.001, "Ge 4p": 0.29, "C 2p": 0.018, "S 3p": 0.014}}, "ground_state": {"method": "r²SCAN", "program": "our DFT code", "energy_above_hull_meV_per_atom": 62, "magnetic_order": "none"}, "notes_on_the_results": {"notes": ["Part of Y 4d lies far down, among the s bands, which pull its lower mark down to −9.4 eV, and can pull its centre too, which comes out at −2.97 eV, so neither is given as a value.", "Within 1.5 eV of the Fermi level the density of states, per eV and atom and averaged over about 0.1 eV, is highest (1.30) at −1.30 eV. It stays above half of that from −1.58 to −0.78 eV, which reaches beyond those 1.5 eV. Within 1.5 eV of the Fermi level it is lowest (0.082) at +0.15 eV."]}, "run_times": {"this_property": ["Our DFT code, r²SCAN single point with density of states (12 atoms, 500 k-points, 2,916-point k-mesh for the density of states): 81 s on 16 vCPUs (AMD EPYC)."]}}